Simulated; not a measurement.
{"formula": "Ga5As3S3", "space_group": "Pmm2", "property": "point defect", "of": {"defect": "Pm on Ga's site", "site": ["Ga", "2g", 0, 0.3454, 0.0274]}, "method": {"name": "HSE06 supercell at one k-point, with the atoms held where r²SCAN left them after a search in PBEsol, and corrected for its size, with the 4f electrons of Pm held in the core, as many as Pm³⁺ has", "program": "VASP 6.6.1, with our DFT code for the band gap and the permittivities, and pydefect 0.10.1 for the correction", "known_error": "This sort of defect wasn't checked systematically, but donors' levels deeper than 0.1 eV were 0.3 eV from measured ones on average, and anion vacancies' 0.5 eV; any level at which the 4f shell of Pm gains or loses an electron is missing, and so is any charge that needs one."}, "notes": ["VASP then ran HSE06 on one of the defect's structures and on the perfect cell, with the atoms held. Those are the states that were stable in r²SCAN or might become so, and the hybrid hasn't tested any other charge. The valence-band top is the perfect cell's highest level, moved by r²SCAN's step from its k-point to the true top, and the gap of 1.7 eV is HSE06's by our DFT code.", "The 4f electrons of Pm are held in the core, so any band edge, level or trapping that they would bring is left out.", "An electron that might trap itself beside it wasn't sought. Only the nearest neighbours are listed, so longer bonds may be left out.", "The remaining notes are on the crystal's structure and ground state.", "The gap in r²SCAN is typically 20 to 30% too narrow, by our tests."], "values": {"host_band_gap_eV": 1.71, "stable_charges": [0], "transition_levels": []}, "structure": {"cell": {"a": 3.884, "b": 11.606, "c": 5.577}, "sites": [["Ga", "1a", 0, 0, 0], ["Ga", "2g", 0, 0.3454, 0.0274], ["Ga", "2h", 0.5, 0.1748, 0.5042], ["As", "1c", 0.5, 0, 0.2597], ["As", "2g", 0, 0.1767, 0.7627], ["S", "1b", 0, 0.5, 0.7964], ["S", "2h", 0.5, 0.3401, 0.2738]], "relaxed_in": "r²SCAN", "starting_structure": "a calculated one, made by putting other elements into a structure from the Materials Project or the Crystallography Open Database and relaxing it with the learned potential PET-OMat"}, "ground_state": {"method": "r²SCAN", "program": "our DFT code", "energy_above_hull_meV_per_atom": 20, "magnetic_order": "none"}, "notes_on_the_results": {"notes": ["Charges from +2 to −2 were calculated, in a supercell of 55 atoms whose images lie 9.6 Å apart. There, at one mean-value k-point, away from Γ, VASP relaxed 19 defect structures with PBEsol, and then, with r²SCAN, the best at each charge that the defect held. A relaxation stops, often at its first step in the second functional, once it is predicted to gain under 4 meV more in the first or 8 meV in the second, and that gain is counted. One that runs out of steps may have up to 50 meV left. The size correction (after Kumagai and Oba) uses a static permittivity of 10.2 to 12.7 by axis. Of three sites it is on the one that is lowest at a charge of 0, by 0.47 and 2.87 eV in PBEsol. Its other charges were started only there, and on another site its levels may differ.", "The defect is neutral at every Fermi level, with no level found in the gap. No positive state was found to be stable in the gap. No negative state was found to be stable in the gap.", "Counting from the valence-band top, the study from r²SCAN's energies, in the same gap, has no level in the gap.", "At a charge of 0, it has 6 S at 2.63 to 3.16 Å and 1 Ga at 3.16 Å, where Ga had 3 S at 2.21 to 2.38 Å and 1 As at 2.45 Å (of which 1 As is now 3.77 Å away), and lies 1.8 Å off the site."]}, "run_times": {"this_property": ["Our DFT code, r²SCAN single point (11 atoms, 32 k-points): 12 s on 4 vCPUs (Intel Xeon).", "Our DFT code, HSE06 single point with band energies (11 atoms, 64 k-points, bands at 4 k-points): 1.8 min on 16 vCPUs (AMD EPYC).", "Our DFT code, r²SCAN single point with band energies (11 atoms, 72 k-points, bands at 4 k-points): 20 s on 4 vCPUs (Intel Xeon).", "Our DFT code, r²SCAN DFPT Γ-point phonons, permittivity and Born charges with their ground state (11 atoms, 100 k-points, further k-points of its own for the field's response): 2.2 min on 16 vCPUs (Intel Xeon).", "pydefect, finite-size charge corrections, 19 runs: 2 to 6 s each on 4 vCPUs (AMD EPYC), summing to 49 s.", "Its runs, timed or not, include those on the perfect crystal, and the semilocal search for the defect's structures."]}}